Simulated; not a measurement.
{"formula": "Y(BH4)3", "space_group": "Fm-3c", "property": "point defect", "of": {"defect": "interstitial H"}, "method": {"name": "r²SCAN supercell at one k-point, searched from several starting structures in PBEsol, corrected for its size, and set against HSE06's band edges", "program": "VASP 6.6.1, with our DFT code for the band edges and the permittivity, and pydefect 0.10.1 for the correction", "known_error": "Hydrogen's levels were 0.07 eV from measured ones on average in eight semiconductors, though in wide gaps it came out deep where a shallow state is also seen; formation energies were 0.5 eV off for Schottky and Frenkel pairs, nearly all in halides, and a like calculation of neutral oxygen vacancies was 0.8 eV off."}, "notes": ["Charges from +1 to −1 were calculated, in a supercell of 128 atoms whose images lie 11.0 Å apart. There, at one mean-value k-point, away from Γ, VASP relaxed ten defect structures with PBEsol, and then, with r²SCAN, the best at each charge that the defect held. A relaxation stops, often at its first step in the second functional, once it is predicted to gain under 4 meV more in the first or 8 meV in the second, and that gain is counted. One that runs out of steps may have up to 50 meV left. The size correction (after Kumagai and Oba) uses a static permittivity of 5.0.", "Only its likeliest places were calculated, so a lower one may have been missed. Only the nearest neighbours are listed, so longer bonds may be left out. HSE06 often makes so wide a gap too narrow, by a few tenths of an eV or, in the widest, by over 2 eV, so levels may lie further from one edge or both than is given, and one just inside the true gap may be missed. The edges' error also passes into the formation energies of charged states, and of those with a shallow or localised carrier.", "The remaining notes are on the crystal's structure and ground state.", "The gap in r²SCAN is typically 20 to 30% too narrow, by our tests."], "values": {"host_band_gap_eV": 5.89, "stable_charges": [1, -1], "further_charges_may_be_stable": true, "transition_levels": [{"charges": "+1/-1", "above_valence_band_eV": 4.57, "below_conduction_band_eV": 1.32}], "formation_energy_with_fermi_level_at_valence_band_top_eV": {"+1": -1.84, "0": 2.77, "-1": 7.3}, "formation_energy_with_fermi_level_in_mid_gap_eV": 1.11, "growth_for_these_energies": {"chemical_potentials_from_elements_at_0_K_eV": {"H": -0.19}, "in_equilibrium_with": ["solid YH₃ from the Materials Project", "solid YB₄ from the Materials Project"]}, "capture_of_a_carrier": {"charge_before": -1, "captures": "hole", "zero_phonon_line_eV": 4.53, "relaxation_energy_eV": 0.95, "mean_phonon_energy_meV": 148, "huang_rhys_factor": null, "classical_barrier_to_nonradiative_capture_eV": 3.38, "emission_peak_if_radiative_eV": 3.58, "emission_width_at_300_K_eV": 0.88}}, "structure": {"cell": {"a": 10.993}, "sites": [["Y", "8b", 0, 0, 0], ["B", "24c", 0.25, 0, 0], ["H", "96i", 0, 0.0927, 0.1886]], "relaxed_in": "r²SCAN", "starting_structure": "a calculated one from the Open Quantum Materials Database"}, "ground_state": {"method": "r²SCAN", "program": "our DFT code", "energy_above_hull_meV_per_atom": 0, "magnetic_order": "none"}, "notes_on_the_results": {"notes": ["Aligned by the mean electrostatic potential, HSE06's valence-band top lies 0.54 eV below r²SCAN's, and its conduction-band bottom 0.28 eV above r²SCAN's, whose gap is 5.07 eV with the supercell's settings. Unless it is said below, a deep level stays put while those edges move, so its depth changes by that edge's shift.", "The level (+1/−1) takes more than one electron at once, but there the charge 0 lies 0.04 eV higher, so near that a negative U isn't shown.", "At a charge of −1, it has 1 B at 1.36 Å and 1 Y at 2.02 Å. At a charge of +1, it has 1 H at 0.76 Å, and one B atom has moved 1.4 Å away from it.", "By these energies the crystal can't form from H₂ at 1000 K and 1 bar (−0.71 eV for H), so the growth that needs the least of that gas is taken, whether or not it is the best. From H₂ gas at 1000 K and 1 bar, whatever else that would form, H⁺ costs −1.32 eV with the Fermi level at the valence-band top.", "At a charge of −1 the defect can capture a hole from the valence-band top, which frees 4.53 eV. The atoms then move, by 1.9 amu^½ Å in mass-weighted distance, and give 0.95 eV to phonons, so the emission peaks at 3.58 eV. Of that relaxation, 0.32 eV is the correction for the cell's size, mostly for the ions' polarisation beyond it. The motion and its forces are only those within the cell. By the forces that set off that motion, the phonons' mean energy is 148 meV, and so the Huang–Rhys factor is 6.4. That makes the band 0.88 eV wide at half its height in the cold, and 0.88 eV at 300 K. The two states' parabolas cross 3.4 eV up, which is the classical barrier to capture without light. Any error in HSE06's gap passes into these energies. This capture is at the level (0/−1), 4.53 eV above the valence-band top and 1.37 eV below the conduction-band bottom. That isn't among the levels above, since the state at a charge of 0 misses being stable by 0.04 eV where it comes nearest. In that state, with one unpaired electron and 58% of the atoms' spin on three H and one Y, it has 1 B at 1.35 Å and 2 H at 1.51 to 1.57 Å. Stiff modes rule the phonons' mean energy, and far softer ones the atoms' motion, so that Huang–Rhys factor can't be trusted. The hole is taken from its band's edge, though by this method it first traps itself in this crystal, by 0.84 eV, which would lower the zero-phonon line by as much. In our tests in GaN, this method's emission peaks were 0.15 to 0.9 eV too low.", "With the Fermi level less than 1.84 eV above the valence-band top its energy is below zero, so it would form until it had pushed the Fermi level back."]}, "run_times": {"this_property": ["Our DFT code, r²SCAN single point (32 atoms, 3×3×3 k-mesh): 4 s on 4 vCPUs (AMD EPYC).", "Our DFT code, HSE06 single point (32 atoms, 16 k-points): 14 s on 16 vCPUs (Intel Xeon).", "Our DFT code, r²SCAN single point with band energies (32 atoms, 4×4×4 k-mesh, bands at 4 k-points): 4 s on 4 vCPUs (AMD EPYC).", "Our DFT code, r²SCAN DFPT Γ-point phonons, permittivity and Born charges with their ground state (32 atoms, 3×3×3 k-mesh, further k-points of its own for the field's response): 15 s on 16 vCPUs (AMD EPYC).", "pydefect, finite-size charge corrections, 11 runs: 2 to 4 s each on 4 vCPUs, summing to 26 s.", "Its runs, timed or not, include those on the perfect crystal, and any on an element, but not those behind its hull of competing phases."]}}